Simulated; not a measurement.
{"formula": "WO3", "space_group": "P4/nmm", "property": "vacancy", "of": {"defect": "O vacancy", "site": ["O", "2c", 0.25, 0.25, 0.5083], "charge": 0}, "method": {"name": "r²SCAN supercell, relaxed in a fixed cell", "program": "dft", "known_error": "In 25 pure metals the vacancy's energy was 0.3 eV from the measured one on average and up to 1.1 eV off, and O's in twelve oxides 0.8 eV and up to 1.9; no alloy or metallic compound was checked, and of magnetic compounds only two oxides, whose O vacancies were 0.3 and 0.9 eV too high."}, "notes": ["It is in a supercell of 64 atoms that repeats every 10.6 Å.", "In the compound the chemical potential of O is at most its element's, and wherever it is lower, the vacancy costs less by as much.", "This functional tends to spread electrons that may really be localised, with a distortion and a deep level, and no starting structure was made to localise one.", "Only the neutral defect was calculated, though in a crystal with a gap a charged one may cost less.", "An element's sites are numbered in the order in which the structure lists them.", "The values leave out spin–orbit coupling.", "The remaining notes are on the crystal's structure and ground state.", "A real form can lie above another if it is made at high pressure or temperature. DFT can also misrank two forms, as r²SCAN puts rutile above anatase, and hcp Co above bcc."], "caution": "Some of these results are doubtful; see the notes after them.", "values": {"formation_energy_with_its_atom_put_in_its_element_eV": 2.18, "the_same_with_no_atom_moved_eV": 5.01, "element_as": "O₂ molecules", "change_of_net_moment_muB": 0.0}, "structure": {"origin_choice": 2, "cell": {"a": 5.3, "c": 3.97}, "sites": [["W", "2c", 0.25, 0.25, 0.0702], ["O", "2c", 0.25, 0.25, 0.5083], ["O", "4d", 0, 0, 0]], "relaxed_in": "r²SCAN", "starting_structure": "a calculated one from the Materials Project"}, "ground_state": {"method": "r²SCAN", "program": "dft", "energy_above_hull_meV_per_atom": 10, "magnetic_order": "none"}, "notes_on_the_results": {"notes": ["Another defect let the crystal relax to a form that is 6 meV per atom lower, so the crystal is unstable at 0 K, and these numbers are for the undistorted form.", "Of the sites that DFT relaxed, the cheapest is O1.", "Relaxing moves the nearest atom, W, by 0.63 Å outwards. The only distance that shortens by 0.4 Å or more, to under 3.6 Å, is O–W, from 2.23 to 1.74 Å.", "The crystal's gap in r²SCAN is 0.94 eV, and the vacancy leaves 2.0 electrons in the conduction band or near it. Electrons or holes crowd the band of so small a cell, and an estimate of that, 0.81 eV, has been taken off the energy. Even so, the vacancy's energy can lie 0.5 eV from a lone one's.", "A learned potential (PET-OMat) finds the crystal itself ready to distort, which may be its own error, so DFT started from the undistorted crystal. Other minima weren't looked for, and one may be lower. Also relaxed: O2, 0.65 eV higher (its largest move is O's 0.20 Å and its highest filled level lies about 1.4 eV above the valence band).", "The remaining notes are on the crystal's structure and ground state.", "The crystal lies 10 meV per atom above another structure of this formula, a measured one (COD 2106293) in space group P-1.", "At its size, the gap in r²SCAN is typically 20 to 40% too narrow, by our tests, and can be under half the real one."]}, "run_times": {"this_property": ["The learned potential PET-OMat, relaxations of a supercell with a vacancy (63 atoms, 2 defect positions): 99 s on 16 vCPUs (Intel Xeon).", "r²SCAN relaxation in a fixed cell, 5 runs (16 k-points): from 31 s (64 atoms, 6 steps) to 47 s (63 atoms, 9 steps) on 16 vCPUs (AMD EPYC), summing to 3.4 min.", "r²SCAN single point, 7 runs (63 atoms, spin-polarised): from 26 s (16 k-points) to 81 s (75 k-points) on 16 vCPUs (AMD EPYC), summing to 5.1 min.", "r²SCAN single point, 2 runs (8 atoms): 4 s (128 k-points) and 7 s (600 k-points) on 4 vCPUs (AMD EPYC).", "Together these used 2.7 vCPU-hours.", "Its runs, timed or not, include those on the perfect crystal, but not any shared ones behind its element's energy."]}}